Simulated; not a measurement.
{"formula": "LiGaTe2", "space_group": "I-42d", "property": "relaxed structure and ground state", "method": {"name": "HSEsol", "program": "dft", "in_general": "The crystal is relaxed with density functional theory in a plane-wave PAW code, using HSEsol, a hybrid of PBEsol with a quarter of exact exchange at short range, with spin. DFT starts from a learned potential's guess (PET-MAD or PET-OMat) where that lies near the starting structure, and from the starting structure too where the guess goes far. A few collinear magnetic orders are tried wherever a moment survives, and the relaxation keeps the starting symmetry unless such an order lowers it. All this is at 0 K, for perfectly ordered crystals, without zero-point energy, spin–orbit coupling, a Hubbard U or long-range dispersion forces. Here r²SCAN relaxes each crystal first and searches its magnetic orders. HSEsol then relaxes it again on a coarser k-mesh, and its energy is corrected to the usual mesh by the change that r²SCAN shows between the two. In HSE06, where we tested it, that leaves an error of about 2 meV per atom in an insulator, and up to 20 in a metal. Where both functionals give a crystal no moments and a gap of over 0.15 eV, and r²SCAN shows that the coarser mesh displaces its structure, that is corrected in the same way.", "caveats": ["Spin–orbit coupling, which is left out, may narrow this gap. In our tests on 257 tellurides, pooled over methods from PBE and r²SCAN to hybrids and G₀W₀, it took 0.2 eV off the gap in the median, and up to 0.6.", "HSEsol keeps HSE06's screening length, which HSE06's authors chose partly by its agreement with 13 solids' measured band gaps, and this crystal may have been among them."]}, "values": {"volume_Å3_per_atom": 29.06, "density_g_per_cm3": 4.74, "formation_energy_eV_per_atom": -0.728, "band_gap_eV": 2.46, "least_direct_gap_eV": 2.64, "magnetic_order": "none"}, "structure": {"cell": {"a": 6.304, "c": 11.7}, "sites": [["Li", "4a", 0, 0, 0], ["Ga", "4b", 0, 0, 0.5], ["Te", "8d", 0.2665, 0.25, 0.125]], "relaxed_in": "HSEsol", "starting_structure": "a calculated one from the Materials Project", "before_relaxation": {"space_group": "I-42d", "cell": {"a": 6.357, "c": 11.859}, "sites": [["Li", "4a", 0, 0, 0], ["Ga", "4b", 0, 0, 0.5], ["Te", "8d", 0.2661, 0.25, 0.125]]}}, "notes_on_the_results": {"notes": ["Relaxed LiGaTe₂: space group I-42d, 8 atoms in the primitive cell, 29.06 Å³ per atom, 4.74 g/cm³", "Neighbours: Li has 4 Te at 2.73 Å [LiTe₄ tetrahedron, angles 107 to 115°]. Ga has 4 Te at 2.61 Å [GaTe₄ tetrahedron]. Te has 2 Ga at 2.61 Å and 2 Li at 2.73 Å.", "Formation energy: −0.728 eV per atom, from bcc Li (space group Im-3m), α-Ga (space group Cmce) and trigonal Te (space group P3_121).", "Magnetism: no moments.", "r²SCAN had relaxed the crystal to 30.04 Å³ per atom.", "Band gap (HSEsol): 2.46 eV, indirect, from Γ to the zone-boundary point k = (0, 0, 1). The least direct gap is 2.64 eV, at Γ. Spin–orbit coupling, which is left out, may narrow this gap. In our tests on 257 tellurides, pooled over methods from PBE and r²SCAN to hybrids and G₀W₀, it took 0.2 eV off the gap in the median, and up to 0.6. On this structure r²SCAN's gap is 2.09 eV, and its least direct gap is 2.34 eV. Here k is in the reciprocal axes of the conventional cell."]}, "run_times": {"this_calculation": ["r²SCAN single point, 4 runs (8 atoms): from 5 s (3×3×3 k-mesh) to 12 s (36 k-points, spin-polarised) on 4 vCPUs, summing to 34 s.", "r²SCAN relaxation (8 atoms, 36 k-points, 5 steps): 14 s on 4 vCPUs (Intel Xeon Platinum 8488C).", "HSEsol relaxation (8 atoms, 3×3×3 k-mesh, 5 steps): 94 s on 16 vCPUs (AMD EPYC).", "r²SCAN single point with band energies, 2 runs (8 atoms, 36 k-points): 8 s (bands at 24 k-points) and 11 s (bands at 49 k-points) on 4 vCPUs (AMD EPYC).", "HSEsol single point with band energies (8 atoms, 75 k-points, bands at 3 k-points): 48 s on 16 vCPUs (AMD EPYC).", "Together these used 42 vCPU-minutes."]}}